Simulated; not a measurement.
{"formula": "Ba8La", "space_group": "I4/mmm", "property": "relaxed structure and formation energy", "method": {"name": "r²SCAN", "program": "dft", "known_error": "On alloys and other crystals with few anions or none in our tests, it missed measured formation enthalpies by 0.05 eV per atom and volumes by 1.5% on average. Its competing phases and elements may have used any of our builds. Put on one zero, their energies agreed within 0.13 meV per atom in nine of ten, but about one magnetic run in fifty ended in another state."}, "notes": ["DFT took every step of the relaxation. No distortion of lower symmetry was looked for, except any that an order of spins or orbitals brings, so the crystal may be unstable against one.", "The hull is built from a list of measured and predicted phases of these elements, in the same method. Most of those were relaxed by a learned potential and then loosely by DFT, which in a few left the potential's cell as it was.", "The states at the Fermi level are averaged over about 0.1 eV.", "A label such as Ba1 counts that element's sites, in the structure's order.", "Our list of phases has no other structure of this formula, so none was compared.", "r²SCAN can give a metal moments that are too large, or that the real one lacks, and can choose the wrong order."], "values": {"formation_energy_eV_per_atom": 0.054, "energy_above_hull_meV_per_atom": 54, "cohesive_energy_eV_per_atom": 2.19, "band_gap_eV": 0.0, "states_at_fermi_level_per_eV_per_atom": 0.85, "unenhanced_sommerfeld_coefficient_mJ_per_K2_per_mol_of_atoms": 2.0, "density_g_per_cm3": 3.64, "volume_Å3_per_atom": 62.68, "magnetic_order": "ferromagnetic", "kind_of_order_is_decided_in_this_method": true, "net_moment_μB_per_formula_unit": 1.16, "dimensions_of_bonding": 3, "is_polar": false, "nearest_neighbours_Å": {"Ba–La": 4.31, "Ba–Ba": 4.34}, "neighbours": {"Ba1": "2 La at 4.31 Å and 10 Ba at 4.34 to 4.67 Å [cuboctahedron]", "Ba2": "11 Ba at 4.36 to 4.77 Å and 1 La at 4.44 Å [cuboctahedron]", "La": "12 Ba (8 at 4.31 and 4 at 4.44 Å) [cuboctahedron]"}, "lowest_mixture_of_other_formulas": [{"formula": "Ba", "share_of_atoms": 0.889}, {"formula": "La", "share_of_atoms": 0.111}], "energy_above_that_mixture_meV_per_atom": 54, "lower_form_from_a_second_start": {"space_group": "Imm2", "cell": {"a": 4.813, "b": 15.076, "c": 15.344}, "sites": [["Ba", "2a", 0, 0, 0], ["Ba", "2a", 0, 0, 0.3545], ["Ba", "4d", 0, 0.3361, 0.6771], ["Ba", "4d", 0, 0.3371, 0.0196], ["Ba", "4d", 0, 0.3386, 0.3306], ["La", "2a", 0, 0, 0.6728]]}}, "structure": {"cell": {"a": 13.661, "c": 6.046}, "sites": [["Ba", "8h", 0.3412, 0.3412, 0], ["Ba", "8i", 0.3252, 0, 0], ["La", "2a", 0, 0, 0]], "relaxed_in": "r²SCAN", "before_relaxation": {"source": "a calculated one from the Alexandria database", "space_group": "I4/mmm", "cell": {"a": 13.137, "c": 6.174}, "sites": [["Ba", "8h", 0.34, 0.34, 0], ["Ba", "8i", 0.3264, 0, 0], ["La", "2a", 0, 0, 0]]}}, "notes_on_the_results": {"notes": ["Started from a learned potential's guess instead, DFT relaxes the crystal into another form, with space group Imm2 and 61.86 Å³ per atom, which is 4 meV per atom lower. That form is ferromagnetic, with moments of up to 0.06 μB within atomic spheres.", "Neighbours in that form: Ba1 has 12 Ba at 4.30 to 5.09 Å and 1 La at 5.02 Å. Ba2 has 12 Ba at 4.27 to 5.12 Å and 1 La at 4.88 Å. Ba3 has 11 Ba at 4.28 to 4.94 Å. Ba4 has 2 La at 4.17 Å and 11 Ba at 4.27 to 5.09 Å. Ba5 has 2 La at 4.19 Å and 11 Ba at 4.28 to 5.12 Å. La has 12 Ba (8 at 4.17 to 4.19 and 4 at 4.88 to 5.07 Å) and 2 La at 4.81 Å.", "The other values and the later notes are of the crystal, and not of that form.", "The formation energy is relative to bcc Ba and double hcp La.", "The relaxed crystal is itself among the listed phases, one from Alexandria."]}, "run_times": {"relaxation_and_ground_state": ["The learned potential PET-MAD, first guess at the structure, which DFT may not use (9 atoms): 12 s on 4 vCPUs (Intel Xeon).", "r²SCAN single point, 15 runs (9 atoms): from 10 s (81 k-points, light settings) to 2.1 min (96 k-points, spin-polarised, light settings) on 4 vCPUs (AMD EPYC), summing to 13 min.", "r²SCAN single point, 9 runs (spin-polarised): from 20 s to 2.5 min (both of those: 18 atoms, 48 k-points, light settings) on 16 vCPUs (AMD EPYC), summing to 11 min.", "r²SCAN relaxation, 19 runs: from 13 s (9 atoms, 81 k-points, 5 steps) to 12 min (36 atoms, 20 k-points, spin-polarised, 11 steps) on 16 vCPUs (AMD EPYC), summing to 63 min.", "r²SCAN relaxation, 2 runs (9 atoms, 24 k-points, spin-polarised, 4 steps): 55 to 56 s each on 4 vCPUs (AMD EPYC).", "r²SCAN single point with band energies (9 atoms, 160 k-points, bands at 67 k-points, spin-polarised): 41 s on 16 vCPUs (AMD EPYC).", "Together these used 21 vCPU-hours."]}}